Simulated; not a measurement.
{"formula": "Rb2CuVS4", "space_group": "Fddd", "property": "the gap, split-off energies, and Rashba and valley splittings of an insulator", "method": {"name": "a study of the band edges with spin–orbit coupling, starting from the crystal as relaxed in r²SCAN+rVV10", "program": "dft", "settings": {"functional": "r2SCAN"}, "run_in": "r²SCAN with spin–orbit coupling", "as_run": ["The DFT code calculated the crystal again in r²SCAN with spin–orbit coupling, self-consistently and with no atom moved."], "in_general": "The DFT code finds the band edges self-consistently with spin–orbit coupling, on the ground state's structure. A Rashba or other linear coefficient is half the slope at which the spins' branches part, from where time reversal joins them. In r²SCAN, split-off energies lie typically 5% under the measurements in Carrier and Wei (arXiv:cond-mat/0403409). One giant Rashba splitting matches Sakano's photoemission (arXiv:1205.3005). The gaps are too narrow. The DFT code gives the levels and spins. Our own scripts take their differences and slopes, and take the crystal field out of a split-off energy by Hopfield's model."}, "notes": ["The DFT code calculated the crystal again in r²SCAN with spin–orbit coupling, self-consistently and with no atom moved.", "The crystal has an inversion, which with time reversal keeps every level twofold, so no band's spins are split."], "values": {"band_gap_with_spin–orbit_coupling_in_r²SCAN_in_eV": 1.46, "split-off_energy_of_the_valence_edge_in_r²SCAN_in_eV": null, "spin_splitting_at_the_valence_edge_in_r²SCAN_in_meV": 0, "linear_coefficient_of_the_valence_edge's_spin_splitting_in_r²SCAN_in_eV_Å": 0, "share_of_Rashba's_pattern_in_the_valence_edge's_spins_in_r²SCAN_in_%": 0, "share_of_the_valence_edge's_spins_on_one_axis_in_r²SCAN_in_%": null, "overall_share_of_the_valence_edge's_spins_on_one_axis_in_r²SCAN_in_%": null, "split-off_energy_of_the_conduction_edge_in_r²SCAN_in_eV": null, "spin_splitting_at_the_conduction_edge_in_r²SCAN_in_meV": 0, "linear_coefficient_of_the_conduction_edge's_spin_splitting_in_r²SCAN_in_eV_Å": 0, "share_of_Rashba's_pattern_in_the_conduction_edge's_spins_in_r²SCAN_in_%": 0, "share_of_the_conduction_edge's_spins_on_one_axis_in_r²SCAN_in_%": null, "overall_share_of_the_conduction_edge's_spins_on_one_axis_in_r²SCAN_in_%": null, "valley_splitting_of_the_valence_edge_in_r²SCAN_in_meV": 0}, "structure": {"origin_choice": 2, "cell": {"a": 5.405, "b": 13.221, "c": 23.186}, "sites": [["Rb", "16g", 0.125, 0.125, 0.4462], ["Cu", "8a", 0.125, 0.125, 0.125], ["V", "8b", 0.125, 0.125, 0.625], ["S", "32h", 0.1073, 0.2801, 0.9286]], "relaxed_in": "r²SCAN+rVV10", "starting_structure": "a measured one from the Crystallography Open Database"}, "notes_on_the_results": {"notes": ["Band gap with the coupling: 1.46 eV, indirect, from a point near k = (0.5, 0, 0.17) to a point near k = (0, 0, 0.67), against 1.46 eV without it. Here k is in the reciprocal axes of the conventional cell.", "Without the coupling, neither edge is a threefold level that lies clear of the other bands, so no split-off energy is given."]}, "run_times": {"this_calculation": ["r²SCAN single point (16 atoms, 20 k-points): 7 s on 4 vCPUs (AMD EPYC).", "r²SCAN single point (16 atoms, 160 k-points): 9 s on 16 vCPUs (AMD EPYC).", "r²SCAN single point with band energies (16 atoms, 20 k-points, bands at 44 k-points): 10 s on 16 vCPUs (AMD EPYC).", "r²SCAN single point with band energies, 3 runs (16 atoms, 20 k-points): from 7 s (bands at 7 k-points) to 11 s (bands at 29 k-points) on 4 vCPUs (AMD EPYC), summing to 25 s.", "r²SCAN+SOC single point with band energies (16 atoms, 20 k-points, with a search for the band edges over many further k-points): 18 s on 16 vCPUs (AMD EPYC).", "Together these used 12 vCPU-minutes."]}}